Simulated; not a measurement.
{"formula": "Pr2Pd2Pb", "space_group": "P4/mbm", "property": "Bader charges", "method": {"name": "r²SCAN, with Bader's analysis of the density", "program": "our DFT code", "known_error": "In our tests on ten compounds of lanthanides with 4f in the core, our DFT code's charge on the lanthanide was 0.03 to 0.08 e higher than VASP's, and no other element's differed by more."}, "notes": ["A Bader charge is not an oxidation state: in a salt it's usually smaller, and in an alloy it also counts how the atoms share the space.", "Our own script averages the atoms' charges, and gives any maximum of the density on a bond between two like atoms of a non-metal or metalloid to those atoms.", "Electrons between the atoms, as in an electride, count as an atom's unless the density has a maximum there.", "The values leave out spin–orbit coupling.", "The remaining notes are on the crystal's structure and ground state.", "Pr is calculated as trivalent, with its 4f electrons held in the core, so their moment and levels are left out. Its PAW file is pslibrary's, regenerated with an added f projector that was set by agreement with VASP.", "The ground state's values with spin–orbit coupling are our DFT code's without it, plus the changes that VASP finds in r²SCAN, since our DFT code can't add it with our PAW files that hold 4f electrons in the core."], "structure": {"cell": {"a": 7.996, "c": 3.858}, "sites": [["Pr", "4g", 0.1769, 0.6769, 0], ["Pd", "4h", 0.3773, 0.8773, 0.5], ["Pb", "2b", 0, 0, 0.5]], "relaxed_in": "r²SCAN", "starting_structure": "a measured one from the Crystallography Open Database"}, "values": {"mean_charges_e": {"Pr": 1.5, "Pd": -1.15, "Pb": -0.7}, "mean_basin_volumes_Å3": {"Pr": 21.0, "Pd": 24.6, "Pb": 32.2}}, "ground_state": {"method": "r²SCAN", "program": "our DFT code", "energy_above_hull_meV_per_atom": 0, "magnetic_order_without_4f_moments": "none"}, "run_times": {"this_property": ["Our DFT code, r²SCAN single point with Bader charges (10 atoms, 350 k-points): 30 s on 4 vCPUs (AMD EPYC)."]}}